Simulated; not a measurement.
{"formula": "Ca2MgP2", "space_group": "Cmc2_1", "property": "phonon spectrum", "method": {"name": "harmonic phonons by finite displacements in r²SCAN", "program": "The DFT code for the forces and phonopy 4.13 for the interpolation, with our own scripts for the force constants and sums", "known_error": "In our tests of r²SCAN on insulators without moments, the highest optical frequency at Γ, without any longitudinal shift, was typically 1.3% from the measured one (91 crystals) and the entropy at 298 K 1.2% (62), with nine in ten within about 6 and 4%, but one soft polar mode was 30% too low."}, "notes": ["The force constants are from frozen waves at 12 distinct wavevectors, on a superlattice that is at least 14 Å across.", "The LO–TO splitting is from Born charges and ε∞ found by perturbation theory with r²SCAN.", "The optical frequencies at Γ are without the shift of the longitudinal modes.", "The sums over the modes are given whether or not the crystal survives to each temperature, and leave out anharmonicity and thermal expansion.", "An instability between the calculated wavevectors could be missed, as could a weak one to a uniform strain.", "The Debye temperature is that of a Debye spectrum with the same mean frequency, and can lie far from the usual one, which rests on the sound waves.", "The dispersion's lines are in the reciprocal axes of the conventional cell, and run from Γ up to the wave that doubles the primitive cell. A point with * is interpolated, which is least sure for the lowest branches, and can make a real mode imaginary. At ζ = 0 the longitudinal modes have their shift for that direction.", "Wavevectors q are in the reciprocal axes of the conventional cell. After ≡ comes the shortest equivalent one.", "The remaining notes are on the crystal's structure and ground state.", "The gap in r²SCAN is typically 20 to 30% too narrow, by our tests."], "structure": {"cell": {"a": 4.175, "b": 15.83, "c": 7.132}, "sites": [["Ca", "4a", 0, 0.0371, 0], ["Ca", "4a", 0, 0.2021, 0.3394], ["Mg", "4a", 0, 0.4029, 0.1541], ["P", "4a", 0, 0.1757, 0.7454], ["P", "4a", 0, 0.44, 0.7952]], "relaxed_in": "r²SCAN", "starting_structure": "a calculated one, made by putting other elements into a structure from the Materials Project or the Crystallography Open Database and relaxing it with the learned potential PET-OMat"}, "values": {"has_imaginary_modes": false, "highest_frequency_cm-1": 407, "optical_frequencies_at_gamma_cm-1": [127, 132, 133, 133, 135, 163, 166, 171, 184, 194, 198, 203, 207, 210, 214, 222, 225, 248, 249, 250, 270, 289, 302, 321, 345, 361, 362], "highest_longitudinal_frequency_at_gamma_cm-1": 407, "frequencies_at_zone_boundary_cm-1": {"q = (1, 0, 1/2) ≡ (0, 1, 1/2)": [61, 61, 101, 101, 125, 125, 134, 134, 166, 166, 192, 192, 198, 198, 202, 202, 215, 215, 216, 216, 238, 238, 258, 258, 325, 325, 349, 349, 361, 361], "q = (0, 0, 1/2)": [65, 65, 93, 93, 104, 104, 143, 143, 157, 157, 185, 185, 196, 196, 199, 199, 217, 217, 217, 217, 251, 251, 273, 273, 318, 318, 347, 347, 361, 361], "q = (1, 0, 0) ≡ (0, 1, 0)": [67, 73, 94, 96, 114, 129, 134, 141, 144, 166, 177, 190, 194, 199, 203, 204, 207, 215, 224, 230, 248, 264, 272, 278, 284, 297, 355, 358, 360, 362], "q = (1/2, 1/2, 1/2)": [81, 81, 129, 129, 142, 142, 156, 156, 172, 172, 177, 177, 191, 191, 210, 210, 225, 225, 242, 242, 263, 263, 270, 270, 288, 288, 348, 348, 354, 354], "q = (1/2, 1/2, 0)": [103, 116, 124, 127, 141, 142, 153, 160, 168, 176, 176, 184, 191, 194, 199, 213, 225, 229, 234, 248, 249, 254, 259, 273, 276, 294, 339, 348, 353, 367]}, "dispersion_cm-1": {"(ζ, 0, 0)": {"ζ = 0": [0, 0, 0, 127, 132, 133, 135, 136, 163, 166, 171, 184, 194, 198, 203, 207, 210, 213, 222, 248, 249, 250, 270, 276, 289, 302, 321, 345, 362, 407], "ζ = 1/2*": [103, 117, 126, 127, 140, 145, 146, 166, 166, 175, 178, 183, 186, 195, 203, 214, 224, 229, 234, 247, 251, 253, 260, 272, 276, 294, 342, 342, 360, 363], "ζ = 1": [67, 73, 94, 96, 114, 129, 134, 141, 144, 166, 177, 190, 194, 199, 203, 204, 207, 215, 224, 230, 248, 264, 272, 278, 284, 297, 355, 358, 360, 362]}, "(0, ζ, 0)": {"ζ = 0": [0, 0, 0, 127, 132, 133, 133, 135, 163, 166, 175, 184, 196, 198, 203, 210, 213, 222, 225, 227, 249, 250, 270, 277, 293, 303, 345, 361, 361, 362], "ζ = 1/2*": [41, 41, 66, 116, 118, 133, 133, 139, 164, 166, 172, 191, 193, 197, 200, 210, 210, 215, 224, 227, 249, 259, 271, 279, 290, 297, 350, 360, 361, 362], "ζ = 1": [67, 73, 94, 96, 114, 129, 134, 141, 144, 166, 177, 190, 194, 199, 203, 204, 207, 215, 224, 230, 248, 264, 272, 278, 284, 297, 355, 358, 360, 362]}, "(0, 0, ζ)": {"ζ = 0": [0, 0, 0, 131, 132, 133, 133, 136, 163, 166, 171, 184, 194, 198, 204, 207, 210, 214, 225, 236, 248, 249, 260, 289, 302, 321, 324, 358, 361, 362], "ζ = 1/4*": [41, 49, 56, 114, 115, 122, 136, 136, 155, 172, 172, 189, 194, 197, 206, 207, 214, 217, 223, 225, 241, 249, 266, 282, 311, 322, 331, 355, 361, 362], "ζ = 1/2": [65, 65, 93, 93, 104, 104, 143, 143, 157, 157, 185, 185, 196, 196, 199, 199, 217, 217, 217, 217, 251, 251, 273, 273, 318, 318, 347, 347, 361, 361]}}, "density_of_states": {"bin_width_cm-1": 25, "percent_of_modes": [0, 1, 2, 4, 7, 11, 10, 13, 13, 11, 9, 5, 3, 6, 5, 2, 0]}, "mean_frequency_cm-1": 213, "mean_frequency_by_element_cm-1": {"Ca": 170, "Mg": 260, "P": 232}, "debye_temperature_of_the_mean_frequency_K": 409, "widest_gap_cm-1": 0, "zero_point_energy_meV_per_atom": 39.6, "vibrational_free_energy_meV_per_atom": {"50 K": 39, "100 K": 37, "200 K": 23, "298 K": 0, "600 K": -115, "1000 K": -326}, "vibrational_entropy_J_per_K_mol_atoms": {"50 K": 1.6, "100 K": 7.2, "200 K": 18.9, "298 K": 27.5, "600 K": 44.0, "1000 K": 56.6}, "isochoric_heat_capacity_J_per_K_mol_atoms": {"50 K": 4.2, "100 K": 12.6, "200 K": 20.3, "298 K": 22.6, "600 K": 24.3, "1000 K": 24.7}, "isochoric_specific_heat_at_298_K_J_per_g_K": 0.68, "mean_on_site_force_constant_N_per_m": {"Ca": 77, "Mg": 108, "P": 108}, "rms_displacement_along_one_axis_at_298_K_Å": {"Ca": 0.102, "Mg": 0.095, "P": 0.091}, "rms_displacement_along_one_axis_at_0_K_Å": {"Ca": 0.054, "Mg": 0.056, "P": 0.052}, "rms_displacement_by_axis_at_298_K_Å": {"Ca": {"a": 0.097, "b": 0.105, "c": 0.106}, "Mg": {"a": 0.086, "b": 0.095, "c": 0.103}, "P": {"a": 0.082, "b": 0.091, "c": 0.1}}}, "ground_state": {"method": "r²SCAN", "program": "dft", "energy_above_hull_meV_per_atom": 0, "magnetic_order": "none"}, "notes_on_the_results": {"notes": ["The zone's boundary is listed only where a wave doubles the cell. The softest mode there has 58% of its kinetic energy on Ca, 31% on P and 12% on Mg. Ca moves furthest.", "The spectrum has no gap wider than 6 cm⁻¹."]}, "run_times": {"this_property": ["r²SCAN single point (10 atoms, 192 k-points): 39 s on 4 vCPUs (Intel Xeon).", "r²SCAN single point, 150 runs: from 8 s (10 atoms, 192 k-points) to 3.1 min (60 atoms, 32 k-points) on 16 vCPUs, summing to 2.2 h.", "r²SCAN DFPT permittivity and Born charges with their ground state (10 atoms, 60 k-points, further k-points of its own for the field's response): 22 s on 16 vCPUs (AMD EPYC).", "phonopy, phonon spectrum and thermal properties from given force constants (10 atoms): 3 s on 4 vCPUs (AMD EPYC).", "phonopy, phonon density of states from given force constants (10 atoms): 2 s on 4 vCPUs (AMD EPYC).", "phonopy, phonon dispersion from given force constants (10 atoms): 2 s on 4 vCPUs (AMD EPYC).", "Together these used 35 vCPU-hours."]}}